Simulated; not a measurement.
{"material": "W(110) on MgO(110) (rock salt structure)", "family": "metal films on oxides and halides", "design": {"metal": "W(110)", "substrate": "MgO(110)"}, "interface": "W(110) on MgO(110) (rock salt structure)", "metal_structure": "bcc", "model": "A clean film on a clean face, at 0 K. It is strained to a common cell with at least six of its atoms to a layer, and never to a smaller one or a multiple of that, even where the two lattices match, so it usually meets the face at many different sites. The work of adhesion is the work to part them, or twice the metal's surface energy if that is less. The contact angle follows from it by the Young–Dupré equation.", "method": "r²SCAN+rVV10 with PAW at 450 eV, in the DFT code. The learned potential PET-MAD searched for the face's reconstruction and the film's placing, and DFT relaxed the lowest that it found, with the ceramic's lower half held and the film's outer layers rigid. There is no dipole correction. Each material's crystal and surface energy, and an insulator's band edges, were calculated once beforehand, and aren't among this design's timed runs.", "check_against_measurements": {"summary": "The work of adhesion was compared with published wetting, mostly read at second hand (Harding 1970, Ogino 1973, Li 1992, Gladkikh 2015, and others). Nearly all is of liquid drops, whose works were divided by 0.78, the median ratio of the liquids' measured tensions to the calculated surface energies. On 46 pairs, changes were 0.73 J/m² off, against 0.84 for predicting none, but changes of substrate alone were no better than predicting none, and Fe, Co and Ni on silica came out about 1 J/m² too low. So the least change is supported only for a change of metal. A single contact angle, fitted to all pairs, does better, at 0.60. Pairs that reacted in the laboratory were left out, though some are allowed here, such as Ti on MgO. The angle was not scored, and the height and the barrier are unchecked. Three pairs that were found later, on Y₂O₃ and BaTiO₃, were missed by 0.4 to 0.6 J/m², and leave those figures nearly as they are. Only 16 of the listed crystals were compared, so the rest are unchecked, as are films of Sb, Bi and compounds.", "properties": {"work of adhesion": {"bar": "missed, with an error in a change of 0.73 J/m² where at most 0.45 was allowed, and 73% of signs right where 80% were needed", "least_change_taken_as_resolved": "0.8 J/m²"}}, "failed": {"a work of adhesion's change between two substrates": "an error in a change of 0.68 J/m², against a bar of 0.45 and 0.60 for predicting no change"}}, "work_of_adhesion_J_per_m2": 2.06, "work_to_part_J_per_m2": 2.06, "work_to_part_before_sides_relax_J_per_m2": 2.8, "work_to_part_by_PET_MAD_J_per_m2": 1.61, "contact_angle_degrees": 118, "metal_surface_energy_J_per_m2": 3.91, "ceramic_surface_energy_mean_of_both_faces_J_per_m2": 2.67, "first_layer_above_highest_ceramic_atom_angstrom": 2.25, "first_layer_to_nearest_ceramic_atom": {"W–O": {"least_angstrom": 2.18, "mean_angstrom": 2.72}, "W–Mg": {"least_angstrom": 2.66, "mean_angstrom": 2.84}}, "area_angstrom2": 74.7, "film_principal_strains": [-0.0199, -0.0199], "angle_as_laid_between_film_shortest_in_plane_bond_and_face_shortest_repeat_degrees": 25.2, "k_mesh": [5, 2, 1], "electron_barrier_with_HSE06_edges_eV": 2.45, "ceramic_HSE06_gap_on_its_mesh_eV": 6.61, "barrier_range_over_the_middle_atoms_eV": 0.32, "barrier_definition": "The bulk's HSE06 conduction edge, lined up on the electrostatic potential at the slab's middle atoms, less the slab's r²SCAN+rVV10 Fermi level. The range is the span of those atoms' line-ups. That span is between single sites of a thin, relaxed slab, and isn't the mean's error. In 101 test designs the innermost atoms alone moved the mean by at most about 0.25 eV.", "bulk_HSE06_and_r2SCAN_edges_seconds_on_16_CPUs": 3, "structure_relaxed_by_PET_MAD": {"cell_angstrom": [[2.966, 4.195, 0.0], [-11.866, 8.39, 0.0], [0.0, 0.0, 27.514]], "elements": ["O", "O", "O", "O", "O", "O", "Mg", "Mg", "Mg", "Mg", "Mg", "Mg", "O", "O", "O", "O", "O", "O", "Mg", "Mg", "Mg", "Mg", "Mg", "Mg", "O", "O", "O", "O", "O", "O", "Mg", "Mg", "Mg", "Mg", "Mg", "Mg", "O", "O", "O", "O", "O", "O", "Mg", "Mg", "Mg", "Mg", "Mg", "Mg", "O", "O", "O", "O", "O", "O", "Mg", "Mg", "Mg", "Mg", "Mg", "Mg", "O", "O", "O", "O", "O", "O", "Mg", "Mg", "Mg", "Mg", "Mg", "Mg", "W", "W", "W", "W", "W", "W", "W", "W", "W", "W", "W", "W", "W", "W", "W", "W", "W", "W", "W", "W", "W", "W", "W", "W", "W", "W", "W", "W", "W", "W", "W", "W", "W", "W", "W", "W", "W", "W", "W", "W", "W", "W", "W", "W"], "positions_angstrom": [[-8.902, 10.49, 5.5], [-5.936, 6.295, 5.5], [-8.902, 6.295, 5.5], [-2.969, 6.295, 5.5], [-0.003, 2.1, 5.5], [-2.969, 2.1, 5.5], [-8.902, 8.39, 5.569], [-2.969, 8.39, 5.569], [-5.935, 8.39, 5.569], [-2.969, 4.195, 5.569], [2.964, 4.195, 5.569], [-0.002, 4.195, 5.569], [-7.418, 8.391, 6.916], [-4.452, 4.196, 6.916], [-4.452, 8.391, 6.916], [-1.485, 4.196, 6.916], [-10.384, 8.391, 6.916], [1.481, 4.196, 6.916], [-7.417, 10.488, 6.87], [-4.451, 6.293, 6.87], [-7.417, 6.293, 6.87], [-1.484, 6.293, 6.87], [1.482, 2.097, 6.87], [-1.484, 2.097, 6.87], [-8.899, 10.488, 8.44], [-5.933, 6.293, 8.44], [-8.899, 6.293, 8.44], [-2.966, 6.293, 8.44], [-0.0, 2.098, 8.44], [-2.966, 2.098, 8.44], [-8.899, 8.39, 8.44], [-5.933, 4.195, 8.44], [-5.933, 8.39, 8.44], [-2.966, 4.195, 8.44], [0.0, 0.0, 8.44], [-0.0, 4.195, 8.44], [-7.42, 8.396, 9.919], [-4.441, 4.201, 9.935], [-4.45, 8.39, 9.912], [-1.481, 4.189, 9.931], [-10.388, 8.383, 9.916], [1.485, 4.199, 9.93], [-7.416, 10.48, 9.872], [-4.446, 6.294, 9.866], [-7.414, 6.296, 9.876], [-1.482, 6.29, 9.892], [1.482, 2.093, 9.878], [-1.486, 2.105, 9.881], [-8.922, 10.454, 11.394], [-5.961, 6.3, 11.378], [-5.941, 10.512, 11.397], [-2.927, 6.311, 11.407], [0.031, 2.111, 11.4], [0.0, 6.265, 11.425], [-8.905, 8.378, 11.44], [-2.957, 8.407, 11.463], [-5.914, 8.39, 11.409], [-2.979, 4.202, 11.455], [2.963, 4.187, 11.386], [0.0, 4.188, 11.469], [-7.309, 8.432, 12.861], [-4.454, 4.341, 12.91], [-4.447, 8.354, 12.852], [-1.566, 4.115, 12.883], [-10.481, 8.32, 12.862], [1.581, 4.24, 12.934], [-7.464, 10.477, 12.79], [-4.465, 6.358, 12.715], [-7.468, 6.266, 12.811], [-1.443, 6.263, 12.847], [1.5, 2.073, 12.835], [-1.412, 2.087, 12.793], [-3.908, 10.156, 15.424], [-4.205, 7.531, 15.209], [-1.515, 8.974, 15.018], [-6.353, 11.299, 15.309], [-6.764, 8.607, 14.893], [-8.795, 12.506, 14.722], [-9.09, 9.842, 15.368], [-11.242, 13.634, 15.273], [-8.528, 15.112, 15.385], [-13.697, 14.772, 15.471], [-10.874, 16.326, 15.03], [-2.594, 10.952, 17.489], [-2.88, 8.268, 17.533], [-3.158, 5.575, 17.514], [-5.029, 12.083, 17.508], [-5.303, 9.403, 17.528], [-7.46, 13.222, 17.524], [-7.717, 10.562, 17.482], [-9.893, 14.362, 17.477], [-10.145, 11.712, 17.53], [-12.307, 15.539, 17.524], [-12.575, 12.846, 17.515], [-3.954, 10.177, 19.778], [-4.224, 7.507, 19.778], [-1.527, 9.033, 19.778], [-6.381, 11.321, 19.778], [-6.651, 8.651, 19.778], [-8.808, 12.465, 19.778], [-9.078, 9.795, 19.778], [-11.235, 13.609, 19.778], [-8.539, 15.135, 19.778], [-13.662, 14.753, 19.778], [-10.966, 16.279, 19.778], [-2.606, 10.94, 22.014], [-2.875, 8.27, 22.014], [-3.145, 5.6, 22.014], [-5.033, 12.084, 22.014], [-5.302, 9.414, 22.014], [-7.46, 13.228, 22.014], [-7.73, 10.558, 22.014], [-9.887, 14.372, 22.014], [-10.157, 11.702, 22.014], [-12.314, 15.516, 22.014], [-12.584, 12.846, 22.014]]}, "structure_relaxed_by_DFT": {"cell_angstrom": [[2.966, 4.195, 0.0], [-11.866, 8.39, 0.0], [0.0, 0.0, 27.514]], "elements": ["O", "O", "O", "O", "O", "O", "Mg", "Mg", "Mg", "Mg", "Mg", "Mg", "O", "O", "O", "O", "O", "O", "Mg", "Mg", "Mg", "Mg", "Mg", "Mg", "O", "O", "O", "O", "O", "O", "Mg", "Mg", "Mg", "Mg", "Mg", "Mg", "O", "O", "O", "O", "O", "O", "Mg", "Mg", "Mg", "Mg", "Mg", "Mg", "O", "O", "O", "O", "O", "O", "Mg", "Mg", "Mg", "Mg", "Mg", "Mg", "O", "O", "O", "O", "O", "O", "Mg", "Mg", "Mg", "Mg", "Mg", "Mg", "W", "W", "W", "W", "W", "W", "W", "W", "W", "W", "W", "W", "W", "W", "W", "W", "W", "W", "W", "W", "W", "W", "W", "W", "W", "W", "W", "W", "W", "W", "W", "W", "W", "W", "W", "W", "W", "W", "W", "W", "W", "W", "W", "W"], "positions_angstrom": [[-8.902, 10.49, 5.5], [-5.936, 6.295, 5.5], [-8.902, 6.295, 5.5], [-2.969, 6.295, 5.5], [-0.003, 2.1, 5.5], [-2.969, 2.1, 5.5], [-8.902, 8.39, 5.569], [-2.969, 8.39, 5.569], [-5.935, 8.39, 5.569], [-2.969, 4.195, 5.569], [2.964, 4.195, 5.569], [-0.002, 4.195, 5.569], [-7.418, 8.391, 6.916], [-4.452, 4.196, 6.916], [-4.452, 8.391, 6.916], [-1.485, 4.196, 6.916], [-10.384, 8.391, 6.916], [1.481, 4.196, 6.916], [-7.417, 10.488, 6.87], [-4.451, 6.293, 6.87], [-7.417, 6.293, 6.87], [-1.484, 6.293, 6.87], [1.482, 2.097, 6.87], [-1.484, 2.097, 6.87], [-8.899, 10.488, 8.44], [-5.933, 6.293, 8.44], [-8.899, 6.293, 8.44], [-2.966, 6.293, 8.44], [0.0, 2.098, 8.44], [-2.966, 2.098, 8.44], [-8.899, 8.39, 8.44], [-5.933, 4.195, 8.44], [-5.933, 8.39, 8.44], [-2.966, 4.195, 8.44], [0.0, 0.0, 8.44], [0.0, 4.195, 8.44], [-7.42, 8.393, 9.916], [-4.445, 4.198, 9.918], [-4.452, 8.387, 9.909], [-1.48, 4.189, 9.916], [-10.389, 8.382, 9.916], [1.487, 4.199, 9.926], [-7.416, 10.479, 9.878], [-4.448, 6.292, 9.863], [-7.416, 6.294, 9.878], [-1.482, 6.289, 9.882], [1.482, 2.094, 9.882], [-1.486, 2.106, 9.879], [-8.926, 10.455, 11.391], [-5.964, 6.287, 11.371], [-5.938, 10.503, 11.387], [-2.933, 6.301, 11.376], [0.032, 2.117, 11.392], [-0.001, 6.27, 11.394], [-8.907, 8.376, 11.449], [-2.962, 8.393, 11.456], [-5.915, 8.384, 11.413], [-2.978, 4.197, 11.429], [2.958, 4.191, 11.391], [0.001, 4.197, 11.463], [-7.324, 8.431, 12.85], [-4.441, 4.302, 12.876], [-4.445, 8.314, 12.856], [-1.562, 4.12, 12.852], [-10.491, 8.306, 12.869], [1.569, 4.273, 12.931], [-7.457, 10.469, 12.782], [-4.457, 6.311, 12.689], [-7.461, 6.276, 12.797], [-1.452, 6.283, 12.803], [1.496, 2.083, 12.829], [-1.432, 2.103, 12.768], [-3.938, 10.178, 15.41], [-4.205, 7.551, 15.143], [-1.545, 9.027, 15.06], [-6.36, 11.335, 15.288], [-6.747, 8.636, 14.94], [-8.783, 12.517, 14.776], [-9.085, 9.848, 15.346], [-11.238, 13.658, 15.239], [-8.53, 15.164, 15.365], [-13.677, 14.801, 15.434], [-10.876, 16.358, 15.014], [-2.586, 10.981, 17.452], [-2.874, 8.3, 17.49], [-3.161, 5.616, 17.473], [-5.026, 12.119, 17.477], [-5.311, 9.431, 17.497], [-7.466, 13.247, 17.486], [-7.722, 10.597, 17.441], [-9.891, 14.389, 17.438], [-10.144, 11.743, 17.494], [-12.296, 15.562, 17.489], [-12.578, 12.872, 17.481], [-3.951, 10.206, 19.747], [-4.221, 7.536, 19.747], [-1.524, 9.062, 19.747], [-6.378, 11.35, 19.747], [-6.648, 8.68, 19.747], [-8.806, 12.494, 19.747], [-9.075, 9.824, 19.747], [-11.233, 13.638, 19.747], [-8.536, 15.164, 19.747], [-13.66, 14.782, 19.747], [-10.963, 16.308, 19.747], [-2.603, 10.968, 21.983], [-2.873, 8.299, 21.983], [-3.142, 5.629, 21.983], [-5.03, 12.112, 21.983], [-5.3, 9.443, 21.983], [-7.457, 13.257, 21.983], [-7.727, 10.587, 21.983], [-9.884, 14.401, 21.983], [-10.154, 11.731, 21.983], [-12.311, 15.545, 21.983], [-12.581, 12.875, 21.983]]}, "run_times": ["search of a film's placings with PET-MAD (116 atoms): 85 s on 16 vCPUs (Intel Xeon).", "r²SCAN+rVV10 relaxation of a slab, 5 runs (44 to 116 atoms): 34 to 279 s each on 16 vCPUs (AMD EPYC).", "r²SCAN+rVV10 levels of a slab (116 atoms): 62 s on 16 vCPUs (AMD EPYC)."]}